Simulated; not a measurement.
{"formula": "Mg2Pd13", "space_group": "P-1", "property": "orbital make-up of the electronic states", "method": {"name": "r²SCAN, with Löwdin's projections of the states", "program": "our DFT code", "known_error": "In our tests on 61 crystals, our DFT code and VASP agreed within 0.05 eV on a centre and 1 point on a share nine times in ten, but another choice of orbitals often changes a share by 10 to 60% of itself, and typically moves a centre by 0.1 eV, or by 0.3 for an early metal's d and 0.7 for a metal's p."}, "notes": ["Our DFT code projects the states on free atoms' orbitals, made orthogonal by Löwdin's method, and our own script averages over energy, so counts and shares are approximate.", "A shell's centre is the mean energy of the middle 80% of its filled states, over all its element's atoms, and its marks are the means around their 10% and 90% points. Its count includes its share of the bonds, so a formally empty shell has one too.", "Energies are from the Fermi level, and states are counted down to −12 eV. A shell may have gaps between its marks, so its centre is a mean and needn't be a level. Weight in a distant band can pull a mark far out, and the centre too.", "Densities of states are of both spins, and are converged to about 5%, except beside narrow peaks and in dips. Those at the Fermi level are averaged over about 0.1 eV, so beside a steep edge they take in its tail.", "The rest of the states lies in shells that aren't named, such as most elements' outer s, or in no orbital, as between the atoms. Most metals' empty p shells aren't projected on, so their neighbours' counts and shares take in part of that weight."], "caution": "The crystal's structure or ground state is in some doubt; see the notes after the results.", "structure": {"cell": {"a": 4.812, "b": 6.795, "c": 7.328, "alpha": 71.61, "beta": 83.66, "gamma": 89.36}, "sites": [["Mg", "2i", 0.0712, 0.1433, 0.6056], ["Pd", "1a", 0, 0, 0], ["Pd", "2i", 0.136, 0.2629, 0.2035], ["Pd", "2i", 0.1996, 0.4041, 0.7994], ["Pd", "2i", 0.269, 0.5346, 0.3991], ["Pd", "2i", 0.3339, 0.6695, 0.0005], ["Pd", "2i", 0.39, 0.8048, 0.6003], ["Pd", "2i", 0.4679, 0.9339, 0.2008]], "relaxed_in": "r²SCAN", "starting_structure": "a calculated one from the Alexandria database"}, "values": {"filled_shells": {"Pd 4d": {"electrons_per_atom": 9.4, "centre_eV": -2.48, "lower_mark_eV": -4.5, "upper_mark_eV": -0.5}}, "states_at_the_fermi_level_per_eV_per_atom": 1.16, "mean_states_per_eV_per_atom_in_ranges_from_the_fermi_level": {"−1.5 to 0 eV": 1.68, "−0.3 to 0 eV": 1.57, "0 to 0.3 eV": 0.74, "0 to 1.5 eV": 0.37}, "shares_at_the_fermi_level_percent": {"Pd 4d": 93, "the rest": 7}, "states_at_the_fermi_level_per_eV_per_atom_of_its_element": {"Pd 4d": 1.25}}, "ground_state": {"method": "r²SCAN", "program": "our DFT code", "energy_above_hull_meV_per_atom": 26, "magnetic_order": "ferromagnetic", "kind_of_order_is_decided_in_this_method": false}, "notes_on_the_results": {"notes": ["Within 1.5 eV of the Fermi level the density of states, per eV and atom and averaged over about 0.1 eV, is highest (1.93) at −1.40 eV. Within 1.5 eV of the Fermi level it is lowest (0.26) at +1.45 eV.", "The remaining notes are on the crystal's structure and ground state.", "The magnetic order is undecided, since the lowest states are too close to rank with confidence. DFT often gives a metal weak moments that the real one lacks, so this one's may not be real."]}, "run_times": {"this_property": ["Our DFT code, r²SCAN single point with density of states (15 atoms, 240 k-points, 1,400-point k-mesh for the density of states, spin-polarised): 7.0 min on 16 vCPUs (Intel Xeon)."]}}